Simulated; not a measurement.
{"formula": "C12H12Fe2O8S2", "space_group": "P-1", "property": "electric field gradients and quadrupole couplings", "method": {"name": "r²SCAN+rVV10", "program": "dft", "known_error": "In our tests on 74 crystals, 83 quadrupole couplings of various elements lay typically 10% from the measured ones, and within 25% four times in five, though small ones can be far off."}, "notes": ["The gradients are for atoms at rest. Vzz is the tensor's principal value of largest size. A coupling is the size of eQVzz/h, for the isotope's tabulated quadrupole moment Q (Stone, IAEA, INDC(NDS)-0833, 2021). A site's number counts its element's sites in the structure's order.", "Our tests had no ²H. Where water or a CH₃, NH₃ or NH₄ group turns, a measured coupling is an average, and can be far smaller.", "The remaining notes are on the crystal's structure and ground state.", "In a crystal of molecules, the gap in r²SCAN+rVV10 was typically 35 to 45% narrower than by G₀W₀ in our tests."], "caution": "Some of these results are doubtful; see the notes after them.", "values": {"sites": {"Fe1": {"Vzz_1e21_V_per_m2": -4.86, "asymmetry": 0.21}, "Fe2": {"Vzz_1e21_V_per_m2": -4.52, "asymmetry": 0.29}, "H1": {"Vzz_1e21_V_per_m2": 2.74, "asymmetry": 0.03, "isotope": "2H", "quadrupole_coupling_size_MHz": 0.189, "highest_NQR_line_MHz": 0.143}, "H2": {"Vzz_1e21_V_per_m2": 2.79, "asymmetry": 0.03, "isotope": "2H", "quadrupole_coupling_size_MHz": 0.193, "highest_NQR_line_MHz": 0.146}, "H3": {"Vzz_1e21_V_per_m2": 2.63, "asymmetry": 0.08, "isotope": "2H", "quadrupole_coupling_size_MHz": 0.182, "highest_NQR_line_MHz": 0.14}, "H4": {"Vzz_1e21_V_per_m2": 2.53, "asymmetry": 0.07, "isotope": "2H", "quadrupole_coupling_size_MHz": 0.175, "highest_NQR_line_MHz": 0.134}, "H5": {"Vzz_1e21_V_per_m2": 2.57, "asymmetry": 0.06, "isotope": "2H", "quadrupole_coupling_size_MHz": 0.178, "highest_NQR_line_MHz": 0.136}, "H6": {"Vzz_1e21_V_per_m2": 2.6, "asymmetry": 0.08, "isotope": "2H", "quadrupole_coupling_size_MHz": 0.18, "highest_NQR_line_MHz": 0.138}, "H7": {"Vzz_1e21_V_per_m2": 2.6, "asymmetry": 0.07, "isotope": "2H", "quadrupole_coupling_size_MHz": 0.18, "highest_NQR_line_MHz": 0.138}, "H8": {"Vzz_1e21_V_per_m2": 2.58, "asymmetry": 0.06, "isotope": "2H", "quadrupole_coupling_size_MHz": 0.179, "highest_NQR_line_MHz": 0.137}, "H9": {"Vzz_1e21_V_per_m2": 2.67, "asymmetry": 0.04, "isotope": "2H", "quadrupole_coupling_size_MHz": 0.185, "highest_NQR_line_MHz": 0.14}, "H10": {"Vzz_1e21_V_per_m2": 2.74, "asymmetry": 0.04, "isotope": "2H", "quadrupole_coupling_size_MHz": 0.19, "highest_NQR_line_MHz": 0.144}, "H11": {"Vzz_1e21_V_per_m2": 2.71, "asymmetry": 0.08, "isotope": "2H", "quadrupole_coupling_size_MHz": 0.187, "highest_NQR_line_MHz": 0.144}, "H12": {"Vzz_1e21_V_per_m2": 2.56, "asymmetry": 0.08, "isotope": "2H", "quadrupole_coupling_size_MHz": 0.177, "highest_NQR_line_MHz": 0.136}, "C1": {"Vzz_1e21_V_per_m2": -6.64, "asymmetry": 0.01}, "C2": {"Vzz_1e21_V_per_m2": 2.72, "asymmetry": 0.22}, "C3": {"Vzz_1e21_V_per_m2": -6.72, "asymmetry": 0.1}, "C4": {"Vzz_1e21_V_per_m2": -6.66, "asymmetry": 0.11}, "C5": {"Vzz_1e21_V_per_m2": -6.62, "asymmetry": 0.1}, "C6": {"Vzz_1e21_V_per_m2": 3.5, "asymmetry": 0.28}, "C7": {"Vzz_1e21_V_per_m2": -6.7, "asymmetry": 0.01}, "C8": {"Vzz_1e21_V_per_m2": -6.64, "asymmetry": 0.08}, "C9": {"Vzz_1e21_V_per_m2": 3.74, "asymmetry": 0.25}, "C10": {"Vzz_1e21_V_per_m2": 2.58, "asymmetry": 0.33}, "C11": {"Vzz_1e21_V_per_m2": 3.83, "asymmetry": 0.09}, "C12": {"Vzz_1e21_V_per_m2": 3.29, "asymmetry": 0.21}, "O1": {"Vzz_1e21_V_per_m2": 1.31, "asymmetry": 0.81, "Vzz_axis": "at 90° to its shortest bond (to C)", "isotope": "17O", "quadrupole_coupling_size_MHz": 0.811, "highest_NQR_line_MHz": 0.221}, "O2": {"Vzz_1e21_V_per_m2": -1.11, "asymmetry": 0.17, "Vzz_axis": "towards a neighbouring C", "isotope": "17O", "quadrupole_coupling_size_MHz": 0.687, "highest_NQR_line_MHz": 0.205}, "O3": {"Vzz_1e21_V_per_m2": 1.33, "asymmetry": 0.72, "Vzz_axis": "at 90° to its shortest bond (to C)", "isotope": "17O", "quadrupole_coupling_size_MHz": 0.822, "highest_NQR_line_MHz": 0.228}, "O4": {"Vzz_1e21_V_per_m2": 1.36, "asymmetry": 0.76, "Vzz_axis": "at 89° to its shortest bond (to C)", "isotope": "17O", "quadrupole_coupling_size_MHz": 0.843, "highest_NQR_line_MHz": 0.232}, "O5": {"Vzz_1e21_V_per_m2": -18.9, "asymmetry": 0.94, "Vzz_axis": "at 89° to its shortest bond (to C)", "isotope": "17O", "quadrupole_coupling_size_MHz": 11.7, "highest_NQR_line_MHz": 3.12}, "O6": {"Vzz_1e21_V_per_m2": -1.38, "asymmetry": 0.27, "Vzz_axis": "towards a neighbouring C", "isotope": "17O", "quadrupole_coupling_size_MHz": 0.855, "highest_NQR_line_MHz": 0.253}, "O7": {"Vzz_1e21_V_per_m2": 1.53, "asymmetry": 0.96, "Vzz_axis": "at 89° to its shortest bond (to C)", "isotope": "17O", "quadrupole_coupling_size_MHz": 0.944, "highest_NQR_line_MHz": 0.252}, "O8": {"Vzz_1e21_V_per_m2": -18.9, "asymmetry": 0.89, "Vzz_axis": "at 90° to its shortest bond (to C)", "isotope": "17O", "quadrupole_coupling_size_MHz": 11.7, "highest_NQR_line_MHz": 3.14}, "S1": {"Vzz_1e21_V_per_m2": 13.8, "asymmetry": 0.83, "isotope": "33S", "quadrupole_coupling_size_MHz": 23.2, "highest_NQR_line_MHz": 12.9}, "S2": {"Vzz_1e21_V_per_m2": 13.0, "asymmetry": 0.67, "isotope": "33S", "quadrupole_coupling_size_MHz": 21.8, "highest_NQR_line_MHz": 11.7}}}, "structure": {"cell": {"a": 8.101, "b": 9.331, "c": 11.064, "alpha": 89.94, "beta": 80.86, "gamma": 87.42}, "sites": [["Fe", "2i", 0.0601, 0.3325, 0.2611], ["Fe", "2i", 0.192, 0.1805, 0.0825], ["H", "2i", 0.0478, 0.8898, 0.2669], ["H", "2i", 0.0526, 0.0153, 0.3864], ["H", "2i", 0.1802, 0.1403, 0.5515], ["H", "2i", 0.2671, 0.9684, 0.5807], ["H", "2i", 0.3919, 0.414, 0.4168], ["H", "2i", 0.3999, 0.3528, 0.6223], ["H", "2i", 0.3853, 0.7069, 0.4029], ["H", "2i", 0.3879, 0.622, 0.6125], ["H", "2i", 0.4196, 0.8096, 0.7638], ["H", "2i", 0.4945, 0.3583, 0.1965], ["H", "2i", 0.4941, 0.1594, 0.7661], ["H", "2i", 0.5078, 0.0384, 0.6403], ["C", "2i", 0.0197, 0.6585, 0.5819], ["C", "2i", 0.0197, 0.0197, 0.6823], ["C", "2i", 0.0615, 0.231, 0.9745], ["C", "2i", 0.1013, 0.5763, 0.8018], ["C", "2i", 0.1853, 0.4833, 0.2437], ["C", "2i", 0.1922, 0.0615, 0.6237], ["C", "2i", 0.2785, 0.0143, 0.0217], ["C", "2i", 0.3522, 0.2882, 0.0115], ["C", "2i", 0.446, 0.1378, 0.6814], ["C", "2i", 0.4803, 0.272, 0.2631], ["C", "2i", 0.4869, 0.2604, 0.5942], ["C", "2i", 0.4901, 0.3296, 0.3894], ["O", "2i", 0.0262, 0.7332, 0.0926], ["O", "2i", 0.0737, 0.6562, 0.4792], ["O", "2i", 0.207, 0.5178, 0.8427], ["O", "2i", 0.2697, 0.5792, 0.2318], ["O", "2i", 0.2717, 0.1205, 0.7164], ["O", "2i", 0.3391, 0.9074, 0.9824], ["O", "2i", 0.457, 0.3576, 0.9657], ["O", "2i", 0.4728, 0.2157, 0.4736], ["S", "2i", 0.0444, 0.8754, 0.7918], ["S", "2i", 0.2851, 0.1815, 0.2633]], "relaxed_in": "r²SCAN+rVV10", "starting_structure": "a measured one from the Crystallography Open Database"}, "ground_state": {"method": "r²SCAN+rVV10", "program": "dft", "energy_above_hull_meV_per_atom": 284, "magnetic_order": "none"}, "notes_on_the_results": {"notes": ["By Löwdin's projections, O5's p orbital along the axis of Vzz holds 1.89 electrons, and the two across it 1.43 each on average; O7's p orbital along the axis of Vzz holds 1.47 electrons, and the two across it 1.53 each on average; O8's p orbital along the axis of Vzz holds 1.89 electrons, and the two across it 1.43 each on average. These counts move charge from anions to cations, so they compare only between sites with like neighbours, and to about 0.03 electron. In our tests such counts followed large changes of a gradient, but not always those of about 10%.", "Where the asymmetry is near 1, Vzz's sign and axis say little.", "The remaining notes are on the crystal's structure and ground state.", "Its volume ends 7% smaller than in the measured structure from which it began. The calculation leaves out thermal and zero-point expansion."]}, "run_times": {"this_property": ["r²SCAN+rVV10 single point with electric field gradients (72 atoms, 48 k-points): 29 s on 16 vCPUs (AMD EPYC).", "r²SCAN+rVV10 single point (72 atoms, 48 k-points): 2.0 min on 16 vCPUs (Intel Xeon).", "Together these used 40 vCPU-minutes."]}}